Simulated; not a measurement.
{"formula": "ScIrPtIn", "space_group": "I-4m2", "property": "Bader charges", "method": {"name": "r²SCAN, with Bader's analysis of the density", "program": "our DFT code", "known_error": "In our tests on over 100 crystals, our DFT code's and VASP's mean charges of an element differed by 0.01 e in the median, and by about 0.3 e at most, in perchlorates, where our DFT code's match a calculation with all the electrons."}, "notes": ["A Bader charge is not an oxidation state: in a salt it's usually smaller, and in an alloy it also counts how the atoms share the space.", "Our own script averages the atoms' charges, and gives any maximum of the density on a bond between two like atoms of a non-metal or metalloid to those atoms.", "Electrons between the atoms, as in an electride, count as an atom's unless the density has a maximum there.", "The values leave out spin–orbit coupling."], "values": {"mean_charges_e": {"Sc": 1.65, "Ir": -1.18, "Pt": -1.14, "In": 0.67}, "mean_basin_volumes_Å3": {"Sc": 9.6, "Ir": 21.7, "Pt": 21.3, "In": 15.0}}, "structure": {"cell": {"a": 4.281, "c": 7.365}, "sites": [["Sc", "2a", 0, 0, 0], ["Ir", "2c", 0, 0.5, 0.25], ["Pt", "2d", 0, 0.5, 0.75], ["In", "2b", 0, 0, 0.5]], "relaxed_in": "r²SCAN", "starting_structure": "a calculated one from the Alexandria database"}, "ground_state": {"method": "r²SCAN", "program": "our DFT code", "energy_above_hull_meV_per_atom": 15, "magnetic_order": "none"}, "run_times": {"this_property": ["Our DFT code, r²SCAN single point with Bader charges (4 atoms, 3,456 k-points): 29 s on 4 vCPUs (AMD EPYC)."]}}